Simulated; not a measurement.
{"material": "amorphous SiO₂/largely crystalline HfO₂ with an oxide layer of 50% Ba and 50% Nd", "family": "dipole layers between amorphous silica and largely crystalline hafnia", "design": {"dopant": "Ba", "codopant": "Nd", "share": 50}, "added_cations_1e14_per_cm2": {"Ba": 3.63, "Nd": 3.63}, "method": "Learned potentials made this structure. NEP89 quenched the two films, and PET-MAD relaxed them, and then, with every mass set to 25 u, melted the middle of the stack at 5000 K, held it at 3200 K for 4.5 ps, cooled it to 1400 K in 9 ps and then to 100 K, and relaxed it. r²SCAN in our DFT code at 500 eV (PAW, Γ point, dipole correction) then relaxed it for up to 12 steps, towards 0.12 eV/Å. Atoms tagged 0 stayed where the potentials put them, and those tagged 2 moved as one body. The undoped stacks' and crystalline oxides' values were calculated beforehand in our DFT code, with the same PAW files. A threshold shift is the vacuum step of a blank, which is the same stack with a layer of HfO₂, less this stack's. The learned potential is poor for open 4f shells, so it melted La in place of Nd, and only the DFT relaxation tells the two apart. There Nd is trivalent, with its 4f electrons held in the core, so their levels are left out of the gap.", "check_against_measurements": "This method missed its check: for six elements, differences between mean shifts were 0.32 V off, where 0.25 was allowed and predicting no change gives 0.44. That supports a large change's direction, and not its size. The other quantities are unchecked. No measured shift was compared for Ba. No measured shift was compared for Nd.", "limits": "There is no silicon channel, gate metal or fixed charge, and the layer was put at the interface by hand. The potentials have no explicit long-range electrostatics. PET-MAD's energies favour large dipoles more than r²SCAN's do, so it probably exaggerates differences between layers. The slab's free faces can set its gap. The melt's height is fixed by an assumed volume for each oxide, which the added thickness mostly repeats.", "note": "This is one small glass. Its step scatters from glass to glass by 0.6 to 1.2 V, depending on the layer, so only the mean of many is a prediction. A state's shares are as our DFT code divides it among the atoms, and another division would give other shares.", "caution": "Some of these results are doubtful; see the notes after them.", "zero_of_the_shifts": "The blank only adds HfO₂ to HfO₂, which should shift nothing, yet its vacuum step lies 0.26 ± 0.05 V from that of the stack with no layer, for an unknown cause. So the zero of these shifts is unsure by about that much, and those from the blank were mostly more negative than the measured ones.", "threshold_shift_of_all_cells_V": {"mean": -1.04, "standard_error": 0.076, "cells": 128, "mean_from_the_stack_with_no_layer": -0.775}, "r2SCAN": {"vacuum_step_hafnia_less_silica_eV": -0.717, "slab_gap_eV": 4.331, "highest_filled_state_shares": {"O": 0.95, "Si": 0.03, "Hf": 0.01, "Ba": 0.01, "Nd": 0.01}, "lowest_empty_state_shares": {"O": 0.41, "Si": 0.0, "Hf": 0.58, "Ba": 0.01, "Nd": 0.0}, "threshold_shift_V": -1.189, "largest_force_left_eV_per_angstrom": 0.087, "dopants": {"Ba": {"effective_coordination_number": 5.24, "oxygen_bond_angstrom": 2.729, "share_of_its_oxygens_on_Si": 0.68, "share_of_its_oxygens_on_Hf": 0.37}, "Nd": {"effective_coordination_number": 6.29, "oxygen_bond_angstrom": 2.419, "share_of_its_oxygens_on_Si": 0.43, "share_of_its_oxygens_on_Hf": 0.62}}, "Si_O_Si_bridges": 42, "oxygens_on_one_Si": 12, "O_O_bonds": 0}, "structure_from_the_learned_potentials": {"cell_angstrom": [10.5, 10.5, 30.0], "elements": "O O O O O Si O Si O O O O Si O Si O Si O Si O O O O Si O Si Si Si O Si O O O Si O Si Si O Si Si O O Si O O Si O Si O O O O O O O Si Si O O O O Si O O O O O O Si O O Si O Hf O O O O Hf Hf O O Hf O O Hf O O Hf O Hf O O O O O Hf O Hf O O O O O O O Hf O O O Hf Hf Hf O O Hf O Hf Hf O O O Hf Hf Hf O O O O O O Hf Hf Hf O O Hf O O O O O O Hf O O Ba Nd O O O Ba Nd Ba Ba O O Nd O Nd O O", "tags": "000101110101011001100000000101101110000000101101110011000101111110111101122221211211221121212222121122221221211221121212221111222112111211111212111111111111111111", "positions_angstrom": [[1.98, 3.914, 8.162], [7.871, 2.614, 8.28], [5.545, 5.747, 6.784], [5.293, 8.115, 10.698], [4.013, 0.08, 6.204], [2.233, 0.136, 12.646], [3.343, 4.347, 10.92], [2.147, 5.338, 11.421], [9.98, 6.447, 5.402], [1.178, 9.428, 12.86], [4.756, 4.007, 8.552], [5.775, 9.505, 14.524], [0.583, 4.335, 8.892], [7.311, 9.635, 9.927], [3.781, 7.561, 10.394], [0.914, 9.46, 9.142], [7.845, 2.907, 6.665], [1.507, 5.222, 12.899], [2.251, 10.233, 9.679], [8.814, 4.104, 6.144], [8.344, 1.584, 5.83], [6.611, 7.559, 8.461], [1.002, 4.284, 5.749], [5.262, 9.753, 6.82], [1.362, 9.98, 6.628], [8.335, 0.04, 6.352], [10.143, 5.045, 6.243], [9.937, 7.908, 15.438], [5.351, 8.254, 6.197], [6.619, 2.744, 14.024], [1.746, 1.277, 13.692], [2.798, 0.661, 8.456], [3.064, 8.888, 9.957], [7.744, 0.105, 11.188], [3.82, 10.254, 12.939], [9.176, 7.733, 6.041], [5.084, 4.227, 6.982], [10.095, 8.07, 7.338], [2.203, 3.553, 6.574], [0.196, 9.522, 7.693], [6.27, 3.27, 6.414], [4.989, 9.603, 8.407], [5.374, 0.06, 13.364], [9.394, 0.018, 7.607], [8.298, 1.519, 10.569], [4.508, 4.871, 9.873], [2.123, 1.965, 6.269], [1.689, 5.762, 14.507], [0.451, 9.118, 15.781], [5.852, 4.985, 10.734], [6.756, 10.362, 6.691], [8.835, 9.25, 5.423], [0.278, 6.611, 14.812], [8.947, 10.037, 12.055], [10.26, 2.956, 9.065], [2.582, 0.539, 6.856], [6.294, 7.138, 6.914], [2.829, 6.848, 11.512], [7.734, 7.048, 6.233], [6.111, 3.732, 15.229], [6.843, 3.485, 12.614], [7.23, 4.695, 11.572], [8.335, 4.11, 10.494], [3.997, 6.34, 9.335], [2.152, 0.585, 11.038], [10.331, 5.324, 7.845], [6.371, 0.189, 12.073], [0.936, 5.161, 10.299], [8.702, 2.77, 9.641], [5.39, 1.637, 13.886], [3.7, 4.014, 6.166], [6.056, 8.774, 9.393], [8.982, 4.831, 20.502], [1.886, 7.378, 23.07], [5.383, 0.695, 24.598], [0.135, 1.009, 22.771], [5.382, 3.502, 24.535], [3.786, 5.244, 19.186], [8.886, 2.128, 23.065], [5.337, 1.173, 19.075], [0.394, 7.585, 18.953], [1.883, 0.696, 24.593], [3.52, 3.666, 20.46], [8.888, 7.562, 16.631], [5.387, 8.756, 24.544], [5.386, 7.38, 23.074], [1.94, 7.623, 20.999], [1.911, 2.358, 20.847], [3.636, 10.044, 24.169], [8.862, 7.672, 20.891], [0.137, 10.046, 24.167], [7.176, 2.464, 18.905], [3.635, 1.01, 22.778], [8.886, 5.943, 24.595], [5.38, 5.942, 24.597], [7.139, 8.788, 22.592], [1.866, 1.063, 19.03], [0.135, 6.262, 22.775], [8.952, 1.034, 19.197], [5.379, 10.236, 20.62], [1.884, 5.942, 24.591], [3.635, 6.263, 22.775], [1.882, 3.503, 24.53], [7.134, 6.263, 22.782], [3.671, 10.391, 18.714], [3.628, 3.532, 22.58], [0.132, 4.792, 24.16], [7.165, 10.391, 18.818], [0.135, 8.783, 22.589], [8.875, 2.331, 20.913], [0.176, 3.771, 20.476], [3.631, 4.792, 24.161], [5.384, 2.128, 23.068], [8.534, 4.192, 17.125], [5.324, 7.62, 20.778], [7.136, 10.046, 24.173], [5.38, 2.662, 20.839], [1.884, 2.127, 23.062], [7.176, 9.018, 20.472], [1.888, 8.754, 24.539], [8.884, 3.504, 24.534], [0.13, 3.534, 22.577], [1.948, 6.336, 19.438], [5.293, 6.713, 18.827], [0.121, 8.956, 20.43], [0.1, 2.385, 19.014], [7.133, 3.537, 22.582], [7.135, 1.013, 22.784], [8.887, 8.755, 24.547], [8.846, 1.329, 17.082], [1.911, 10.12, 20.606], [7.133, 4.793, 24.166], [7.275, 3.731, 20.48], [3.639, 9.092, 20.427], [8.878, 10.15, 20.7], [8.89, 0.696, 24.594], [7.352, 2.623, 16.746], [0.598, 4.929, 18.662], [5.453, 7.374, 16.873], [3.414, 7.75, 18.827], [3.628, 2.417, 18.907], [3.644, 8.786, 22.588], [6.537, 5.206, 19.356], [8.886, 7.382, 23.075], [0.112, 10.357, 18.887], [7.682, 5.998, 12.347], [5.636, 6.583, 14.299], [8.884, 6.256, 18.618], [8.965, 8.53, 14.287], [1.86, 4.908, 20.886], [1.73, 1.471, 17.062], [3.54, 2.531, 15.61], [10.058, 0.168, 14.102], [9.788, 7.573, 11.992], [2.901, 8.895, 16.37], [3.009, 6.644, 14.726], [7.063, 7.864, 18.805], [0.173, 3.301, 16.835], [5.696, 1.355, 17.058], [7.038, 9.178, 16.732], [7.918, 2.027, 14.694], [1.669, 4.428, 15.42]]}, "structure_after_r2SCAN": {"cell_angstrom": [10.5, 10.5, 30.0], "elements": "O O O O O Si O Si O O O O Si O Si O Si O Si O O O O Si O Si Si Si O Si O O O Si O Si Si O Si Si O O Si O O Si O Si O O O O O O O Si Si O O O O Si O O O O O O Si O O Si O Hf O O O O Hf Hf O O Hf O O Hf O O Hf O Hf O O O O O Hf O Hf O O O O O O O Hf O O O Hf Hf Hf O O Hf O Hf Hf O O O Hf Hf Hf O O O O O O Hf Hf Hf O O Hf O O O O O O Hf O O Ba Nd O O O Ba Nd Ba Ba O O Nd O Nd O O", "tags": "000101110101011001100000000101101110000000101101110011000101111110111101122221211211221121212222121122221221211221121212221111222112111211111212111111111111111111", "positions_angstrom": [[1.98, 3.914, 8.162], [7.871, 2.614, 8.28], [5.545, 5.747, 6.784], [5.301, 8.126, 10.685], [4.013, 0.08, 6.204], [2.185, 0.13, 12.586], [3.426, 4.36, 10.865], [2.2, 5.311, 11.348], [9.98, 6.447, 5.402], [1.183, 9.38, 12.727], [4.756, 4.007, 8.552], [5.81, 9.404, 14.31], [0.583, 4.335, 8.892], [7.375, 9.617, 9.844], [3.785, 7.58, 10.368], [0.914, 9.46, 9.142], [7.845, 2.907, 6.665], [1.589, 5.066, 12.8], [2.246, 10.246, 9.676], [8.814, 4.104, 6.144], [8.344, 1.584, 5.83], [6.611, 7.559, 8.461], [1.002, 4.284, 5.749], [5.262, 9.753, 6.82], [1.362, 9.98, 6.628], [8.335, 0.04, 6.352], [10.143, 5.045, 6.243], [10.097, 7.836, 15.243], [5.351, 8.254, 6.197], [6.692, 2.648, 13.724], [1.636, 1.254, 13.609], [2.798, 0.661, 8.456], [3.067, 8.909, 9.957], [7.767, 0.085, 11.126], [3.775, 10.237, 12.913], [9.176, 7.733, 6.041], [5.084, 4.227, 6.982], [10.095, 8.07, 7.338], [2.203, 3.553, 6.574], [0.196, 9.522, 7.693], [6.27, 3.27, 6.414], [4.989, 9.603, 8.407], [5.369, -0.0, 13.209], [9.394, 0.018, 7.607], [8.304, 1.524, 10.551], [4.549, 4.938, 9.821], [2.123, 1.965, 6.269], [1.801, 5.702, 14.34], [0.59, 9.05, 15.562], [5.918, 5.153, 10.62], [6.756, 10.362, 6.691], [8.835, 9.25, 5.423], [0.394, 6.577, 14.521], [8.942, 10.022, 12.019], [10.26, 2.956, 9.065], [2.582, 0.539, 6.856], [6.294, 7.138, 6.914], [2.847, 6.831, 11.467], [7.734, 7.048, 6.233], [6.332, 3.616, 14.989], [6.759, 3.482, 12.354], [7.274, 4.735, 11.436], [8.38, 4.149, 10.39], [3.995, 6.387, 9.274], [2.16, 0.635, 10.999], [10.331, 5.324, 7.845], [6.324, 0.126, 11.891], [0.968, 5.169, 10.258], [8.718, 2.76, 9.623], [5.427, 1.587, 13.684], [3.7, 4.014, 6.166], [6.073, 8.785, 9.383], [9.244, 4.539, 20.082], [2.162, 7.099, 22.566], [5.66, 0.416, 24.094], [0.412, 0.73, 22.268], [5.659, 3.224, 24.032], [4.049, 4.959, 18.665], [9.163, 1.849, 22.561], [5.614, 0.908, 18.606], [0.642, 7.298, 18.481], [2.16, 0.417, 24.089], [3.796, 3.406, 19.963], [9.108, 7.347, 16.411], [5.663, 8.477, 24.04], [5.663, 7.1, 22.571], [2.22, 7.342, 20.494], [2.197, 2.095, 20.352], [3.913, 9.765, 23.666], [9.131, 7.384, 20.392], [0.414, 9.767, 23.664], [7.503, 2.171, 18.434], [3.911, 0.731, 22.274], [9.162, 5.664, 24.091], [5.657, 5.663, 24.094], [7.416, 8.508, 22.089], [2.125, 0.8, 18.583], [0.412, 5.983, 22.272], [9.225, 0.742, 18.7], [5.672, 9.951, 20.126], [2.16, 5.663, 24.087], [3.911, 5.984, 22.271], [2.158, 3.224, 24.027], [7.411, 5.984, 22.279], [3.945, 10.146, 18.251], [3.905, 3.253, 22.077], [0.409, 4.513, 23.656], [7.447, 10.112, 18.28], [0.411, 8.504, 22.086], [9.143, 2.03, 20.422], [0.446, 3.514, 19.998], [3.908, 4.513, 23.658], [5.66, 1.849, 22.565], [8.797, 3.982, 16.746], [5.57, 7.331, 20.299], [7.413, 9.766, 23.67], [5.656, 2.373, 20.33], [2.16, 1.848, 22.558], [7.437, 8.746, 19.973], [2.165, 8.475, 24.035], [9.16, 3.225, 24.03], [0.407, 3.254, 22.073], [2.213, 6.072, 18.924], [5.549, 6.427, 18.345], [0.393, 8.676, 19.93], [0.354, 2.106, 18.562], [7.41, 3.258, 22.079], [7.412, 0.734, 22.28], [9.163, 8.476, 24.043], [9.182, 1.142, 16.488], [2.18, 9.838, 20.128], [7.41, 4.514, 23.663], [7.56, 3.447, 20.002], [3.909, 8.808, 19.934], [9.139, 9.871, 20.191], [9.166, 0.418, 24.091], [7.62, 2.437, 16.325], [0.81, 4.66, 18.214], [5.709, 7.086, 16.405], [3.683, 7.487, 18.331], [3.902, 2.176, 18.398], [3.92, 8.507, 22.084], [6.802, 4.912, 18.883], [9.163, 7.103, 22.572], [0.39, 10.086, 18.408], [7.78, 5.976, 12.268], [5.678, 6.417, 13.941], [9.119, 5.992, 18.264], [8.974, 8.514, 14.246], [2.145, 4.644, 20.38], [1.97, 1.234, 16.645], [3.801, 2.542, 15.562], [10.054, 0.157, 14.082], [9.876, 7.622, 11.861], [3.115, 8.88, 15.852], [3.114, 6.598, 14.479], [7.296, 7.563, 18.356], [0.398, 3.091, 16.477], [5.951, 1.195, 16.626], [7.261, 8.82, 16.272], [8.041, 1.89, 14.217], [1.848, 4.416, 15.307]]}, "notes_on_the_results": {"known_limit": "Where our DFT code holds a lanthanide's 4f shell in the core, it uses pslibrary's PAW files with an added f projector. That projector was set by agreement with VASP, so a repeat in VASP isn't wholly independent. "}, "run_times": ["melt and quench of 2 cells with the learned potential PET-MAD, 64 runs (162 atoms): 2,136 to 4,537 s each on 4 vCPUs (AMD EPYC, Intel Xeon).", "r²SCAN relaxation in our DFT code, 128 runs (162 atoms): 134 to 1,223 s each on 16 vCPUs (AMD EPYC, Intel Xeon).", "HSE06 single point in our DFT code, 4 runs (162 atoms): 414 to 756 s each on 16 vCPUs (AMD EPYC, Intel Xeon)."]}